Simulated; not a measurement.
{"material": "amorphous Zr₀.₉Dy₀.₁O₁.₉₅ on GaN", "family": "amorphous insulators on GaN and silicon carbide", "design": {"channel": "GaN", "host": "Zr", "guest": "Dy", "share": 0.1, "nitrogen": 0}, "what": "one periodic stack of partly crystallised Zr₀.₉Dy₀.₁O₁.₉₅ and GaN(0001), with two interfaces", "formula": "Dy4Ga120Zr32H18N120O79", "method": "Quenched from the melt with the learned potential PET-MAD, and partly relaxed in r²SCAN (our DFT code) with the channel's inner planes held. The barriers use this stack's line-up, HSE06 edges for the channel, and dielectric-dependent PBE0 edges for the vibrating glass. The channel is two mirrored halves, whose backs are capped with hydrogen and face each other across a gap.", "check_against_measurements": {"summary": "Barriers for holes were compared with 18 photoemission values from three groups, mostly of simple oxides on GaN. A change of insulator within one group's values was 0.63 eV off, against 1.03 eV for predicting no change, but among the metal oxides alone it was hardly better than predicting no change. Barriers for electrons failed the same check (1.6 eV off, no better than no change), and oxynitrides, the interface's own dipole and the other properties are unchecked.", "properties": {"barrier for holes": {"bar": "missed, with an error in a change of 0.63 eV, where 0.5 was allowed and predicting no change gives 1.03", "least_change_taken_as_resolved": "0.65 eV"}}, "failed": {"barrier for electrons": "an error in a change of 1.63 eV, against a bar of 0.50 and 1.60 for predicting no change"}}, "known_limit": "Against 12 measured cases on GaN and SiC, ten of this method's conduction edges were within about 0.8 eV, as often high as low. MgO's was about 3 eV too low, and that of an oxide of Al and Ti 1.5 eV too high. So a change in the barrier for electrons between insulators was no better than predicting none. Where our DFT code holds a lanthanide's 4f shell in the core, it uses pslibrary's PAW files with an added f projector. That projector was set by agreement with VASP, so a repeat in VASP isn't wholly independent.", "caveats": ["The learned potential treated Dy as Y. DFT has Dy with its 4f shell in the core, so the edges leave out any 4f levels.", "By our own rule, a cell is partly crystallised if its cations' strongest Bragg peak is over half a perfect crystal's. Glassy ones have 0.15 to 0.4 of it, and some lie between.", "The hybrid's gaps of these glasses can miss those of real films by about 2 eV either way. Silica's is 9.9 eV against a measured 8.9 (Afanas'ev and Stesmans, 2000), and MgO's barriers on GaN are 2.3 eV for holes and 0.1 for electrons, against a measured 1.2 and 2.8 (Supardan and colleagues, 2019)."], "against_photoemission": "This very pair wasn't compared. In the check's ZrO₂ on GaN, the insulator's conduction edge over the channel's valence edge is 0.32 eV below one group's measured value, and the barrier for holes is 0.75 eV above one group's measured value. This design may miss by another amount.", "quench_ps": 13.8, "partly_crystallised": true, "strongest_bragg_peak_of_the_cations": 0.564, "barriers_ev": {"electrons": 1.505, "holes": 0.839}, "r2scan_gap_at_one_k_point_ev": 2.427, "largest_force_left_ev_angstrom": 0.164, "structure_from_learned_potential": {"lattice_angstrom": [[9.567, 5.524, 0.0], [-9.567, 5.524, 0.0], [0.0, 0.0, 44.8]], "sites_fractional": [["Ga", 0.9975, 0.4985, 0.6273], ["Ga", 0.1648, 0.8338, 0.6248], ["Ga", 0.9971, 0.998, 0.6271], ["Ga", 0.1636, 0.3254, 0.6242], ["Ga", 0.3322, 0.6669, 0.626], ["Ga", 0.3334, 0.1652, 0.6239], ["Ga", 0.4987, 0.4997, 0.6258], ["Ga", 0.6669, 0.8329, 0.6269], ["Ga", 0.4965, 0.9956, 0.6273], ["Ga", 0.6642, 0.329, 0.6275], ["Ga", 0.8332, 0.6655, 0.6276], ["Ga", 0.8315, 0.1654, 0.6269], ["N", 0.1642, 0.664, 0.6122], ["N", 0.3336, 0.9978, 0.6112], ["N", 0.1643, 0.1604, 0.6108], ["N", 0.33, 0.4979, 0.6119], ["N", 0.5, 0.832, 0.6125], ["N", 0.5014, 0.3341, 0.6121], ["N", 0.6673, 0.6666, 0.6123], ["N", 0.832, 0.9999, 0.6123], ["N", 0.6635, 0.1625, 0.6126], ["N", 0.8299, 0.4972, 0.6129], ["N", 0.9954, 0.8321, 0.6119], ["N", 0.9985, 0.3324, 0.6126], ["Ga", 0.1662, 0.6658, 0.5685], ["Ga", 0.3338, 0.9994, 0.568], ["Ga", 0.1659, 0.1652, 0.5677], ["Ga", 0.3332, 0.5001, 0.5683], ["Ga", 0.5004, 0.8335, 0.5687], ["Ga", 0.501, 0.334, 0.5684], ["Ga", 0.6674, 0.6671, 0.5687], ["Ga", 0.8333, 0.0001, 0.5687], ["Ga", 0.6661, 0.166, 0.5688], ["Ga", 0.8327, 0.4998, 0.569], ["Ga", 0.9988, 0.8332, 0.5685], ["Ga", 0.9994, 0.3334, 0.5686], ["N", 0.0, 0.5, 0.554], ["N", 0.1667, 0.8333, 0.554], ["N", 0.0, 0.0, 0.554], ["N", 0.1667, 0.3333, 0.554], ["N", 0.3333, 0.6667, 0.554], ["N", 0.3333, 0.1667, 0.554], ["N", 0.5, 0.5, 0.554], ["N", 0.6667, 0.8333, 0.554], ["N", 0.5, 0.0, 0.554], ["N", 0.6667, 0.3333, 0.554], ["N", 0.8333, 0.6667, 0.554], ["N", 0.8333, 0.1667, 0.554], ["Ga", 0.0, 0.5, 0.5103], ["Ga", 0.1667, 0.8333, 0.5103], ["Ga", 0.0, 0.0, 0.5103], ["Ga", 0.1667, 0.3333, 0.5103], ["Ga", 0.3333, 0.6667, 0.5103], ["Ga", 0.3333, 0.1667, 0.5103], ["Ga", 0.5, 0.5, 0.5103], ["Ga", 0.6667, 0.8333, 0.5103], ["Ga", 0.5, 0.0, 0.5103], ["Ga", 0.6667, 0.3333, 0.5103], ["Ga", 0.8333, 0.6667, 0.5103], ["Ga", 0.8333, 0.1667, 0.5103], ["N", 0.1667, 0.6667, 0.4961], ["N", 0.3333, 1.0, 0.4961], ["N", 0.1667, 0.1667, 0.4961], ["N", 0.3333, 0.5, 0.4961], ["N", 0.5, 0.8333, 0.4961], ["N", 0.5, 0.3333, 0.4961], ["N", 0.6667, 0.6667, 0.4961], ["N", 0.8333, 1.0, 0.4961], ["N", 0.6667, 0.1667, 0.4961], ["N", 0.8333, 0.5, 0.4961], ["N", 0.0, 0.8333, 0.4961], ["N", 1.0, 0.3333, 0.4961], ["Ga", 0.1667, 0.6667, 0.4524], ["Ga", 0.3333, 1.0, 0.4524], ["Ga", 0.1667, 0.1667, 0.4524], ["Ga", 0.3333, 0.5, 0.4524], ["Ga", 0.5, 0.8333, 0.4524], ["Ga", 0.5, 0.3333, 0.4524], ["Ga", 0.6667, 0.6667, 0.4524], ["Ga", 0.8333, 1.0, 0.4524], ["Ga", 0.6667, 0.1667, 0.4524], ["Ga", 0.8333, 0.5, 0.4524], ["Ga", 0.0, 0.8333, 0.4524], ["Ga", 1.0, 0.3333, 0.4524], ["N", 0.0, 0.5, 0.4381], ["N", 0.1667, 0.8333, 0.4381], ["N", 0.0, 0.0, 0.4381], ["N", 0.1667, 0.3333, 0.4381], ["N", 0.3333, 0.6667, 0.4381], ["N", 0.3333, 0.1667, 0.4381], ["N", 0.5, 0.5, 0.4381], ["N", 0.6667, 0.8333, 0.4381], ["N", 0.5, 0.0, 0.4381], ["N", 0.6667, 0.3333, 0.4381], ["N", 0.8333, 0.6667, 0.4381], ["N", 0.8333, 0.1667, 0.4381], ["Ga", 0.0, 0.5, 0.3944], ["Ga", 0.1667, 0.8333, 0.3944], ["Ga", 0.0, 0.0, 0.3944], ["Ga", 0.1667, 0.3333, 0.3944], ["Ga", 0.3333, 0.6667, 0.3944], ["Ga", 0.3333, 0.1667, 0.3944], ["Ga", 0.5, 0.5, 0.3944], ["Ga", 0.6667, 0.8333, 0.3944], ["Ga", 0.5, 0.0, 0.3944], ["Ga", 0.6667, 0.3333, 0.3944], ["Ga", 0.8333, 0.6667, 0.3944], ["Ga", 0.8333, 0.1667, 0.3944], ["N", 0.1667, 0.6667, 0.3801], ["N", 0.3333, 1.0, 0.3801], ["N", 0.1667, 0.1667, 0.3801], ["N", 0.3333, 0.5, 0.3801], ["N", 0.5, 0.8333, 0.3801], ["N", 0.5, 0.3333, 0.3801], ["N", 0.6667, 0.6667, 0.3801], ["N", 0.8333, 1.0, 0.3801], ["N", 0.6667, 0.1667, 0.3801], ["N", 0.8333, 0.5, 0.3801], ["N", 0.0, 0.8333, 0.3801], ["N", 1.0, 0.3333, 0.3801], ["H", 0.3333, 1.0, 0.3573], ["H", 0.1667, 0.1667, 0.3573], ["H", 0.3333, 0.5, 0.3573], ["H", 0.5, 0.8333, 0.3573], ["H", 0.6667, 0.6667, 0.3573], ["H", 0.6667, 0.1667, 0.3573], ["H", 0.8333, 0.5, 0.3573], ["H", 0.0, 0.8333, 0.3573], ["H", 1.0, 0.3333, 0.3573], ["Ga", 0.0035, 0.5009, 0.0077], ["Ga", 0.1721, 0.8341, 0.0008], ["Ga", 0.9992, 0.9944, 0.0015], ["Ga", 0.1713, 0.3338, 0.0006], ["Ga", 0.3361, 0.665, 0.9996], ["Ga", 0.3306, 0.1646, 0.9989], ["Ga", 0.5029, 0.5019, 0.9956], ["Ga", 0.6706, 0.8371, 0.9977], ["Ga", 0.507, 0.0007, 0.9984], ["Ga", 0.667, 0.3333, 0.9993], ["Ga", 0.8367, 0.6669, 0.0012], ["Ga", 0.8382, 0.1681, 0.0005], ["N", 0.1709, 0.6668, 0.0152], ["N", 0.3395, 0.0019, 0.0134], ["N", 0.1658, 0.1643, 0.0146], ["N", 0.339, 0.4991, 0.014], ["N", 0.5014, 0.8329, 0.0135], ["N", 0.4994, 0.3343, 0.0126], ["N", 0.6678, 0.6671, 0.0125], ["N", 0.8362, 0.0003, 0.0149], ["N", 0.6704, 0.1698, 0.0141], ["N", 0.8338, 0.4979, 0.0146], ["N", 0.0029, 0.8303, 0.0155], ["N", 0.0056, 0.3351, 0.015], ["Ga", 0.1692, 0.6685, 0.059], ["Ga", 0.3352, 0.0011, 0.0574], ["Ga", 0.1669, 0.1661, 0.058], ["Ga", 0.3351, 0.5, 0.0574], ["Ga", 0.5007, 0.8338, 0.0572], ["Ga", 0.4993, 0.3341, 0.0568], ["Ga", 0.6654, 0.6666, 0.0569], ["Ga", 0.8333, 0.9993, 0.0579], ["Ga", 0.6667, 0.1669, 0.0576], ["Ga", 0.8315, 0.4994, 0.0589], ["Ga", 0.0005, 0.8331, 0.0585], ["Ga", 0.0007, 0.3316, 0.059], ["N", 0.0, 0.5, 0.0723], ["N", 0.1667, 0.8333, 0.0723], ["N", 0.0, 0.0, 0.0723], ["N", 0.1667, 0.3333, 0.0723], ["N", 0.3333, 0.6667, 0.0723], ["N", 0.3333, 0.1667, 0.0723], ["N", 0.5, 0.5, 0.0723], ["N", 0.6667, 0.8333, 0.0723], ["N", 0.5, 0.0, 0.0723], ["N", 0.6667, 0.3333, 0.0723], ["N", 0.8333, 0.6667, 0.0723], ["N", 0.8333, 0.1667, 0.0723], ["Ga", 0.0, 0.5, 0.1159], ["Ga", 0.1667, 0.8333, 0.1159], ["Ga", 0.0, 0.0, 0.1159], ["Ga", 0.1667, 0.3333, 0.1159], ["Ga", 0.3333, 0.6667, 0.1159], ["Ga", 0.3333, 0.1667, 0.1159], ["Ga", 0.5, 0.5, 0.1159], ["Ga", 0.6667, 0.8333, 0.1159], ["Ga", 0.5, 0.0, 0.1159], ["Ga", 0.6667, 0.3333, 0.1159], ["Ga", 0.8333, 0.6667, 0.1159], ["Ga", 0.8333, 0.1667, 0.1159], ["N", 0.1667, 0.6667, 0.1302], ["N", 0.3333, 1.0, 0.1302], ["N", 0.1667, 0.1667, 0.1302], ["N", 0.3333, 0.5, 0.1302], ["N", 0.5, 0.8333, 0.1302], ["N", 0.5, 0.3333, 0.1302], ["N", 0.6667, 0.6667, 0.1302], ["N", 0.8333, 1.0, 0.1302], ["N", 0.6667, 0.1667, 0.1302], ["N", 0.8333, 0.5, 0.1302], ["N", 0.0, 0.8333, 0.1302], ["N", 1.0, 0.3333, 0.1302], ["Ga", 0.1667, 0.6667, 0.1739], ["Ga", 0.3333, 1.0, 0.1739], ["Ga", 0.1667, 0.1667, 0.1739], ["Ga", 0.3333, 0.5, 0.1739], ["Ga", 0.5, 0.8333, 0.1739], ["Ga", 0.5, 0.3333, 0.1739], ["Ga", 0.6667, 0.6667, 0.1739], ["Ga", 0.8333, 1.0, 0.1739], ["Ga", 0.6667, 0.1667, 0.1739], ["Ga", 0.8333, 0.5, 0.1739], ["Ga", 0.0, 0.8333, 0.1739], ["Ga", 1.0, 0.3333, 0.1739], ["N", 0.0, 0.5, 0.1882], ["N", 0.1667, 0.8333, 0.1882], ["N", 0.0, 0.0, 0.1882], ["N", 0.1667, 0.3333, 0.1882], ["N", 0.3333, 0.6667, 0.1882], ["N", 0.3333, 0.1667, 0.1882], ["N", 0.5, 0.5, 0.1882], ["N", 0.6667, 0.8333, 0.1882], ["N", 0.5, 0.0, 0.1882], ["N", 0.6667, 0.3333, 0.1882], ["N", 0.8333, 0.6667, 0.1882], ["N", 0.8333, 0.1667, 0.1882], ["Ga", 0.0, 0.5, 0.2319], ["Ga", 0.1667, 0.8333, 0.2319], ["Ga", 0.0, 0.0, 0.2319], ["Ga", 0.1667, 0.3333, 0.2319], ["Ga", 0.3333, 0.6667, 0.2319], ["Ga", 0.3333, 0.1667, 0.2319], ["Ga", 0.5, 0.5, 0.2319], ["Ga", 0.6667, 0.8333, 0.2319], ["Ga", 0.5, 0.0, 0.2319], ["Ga", 0.6667, 0.3333, 0.2319], ["Ga", 0.8333, 0.6667, 0.2319], ["Ga", 0.8333, 0.1667, 0.2319], ["N", 0.1667, 0.6667, 0.2462], ["N", 0.3333, 1.0, 0.2462], ["N", 0.1667, 0.1667, 0.2462], ["N", 0.3333, 0.5, 0.2462], ["N", 0.5, 0.8333, 0.2462], ["N", 0.5, 0.3333, 0.2462], ["N", 0.6667, 0.6667, 0.2462], ["N", 0.8333, 1.0, 0.2462], ["N", 0.6667, 0.1667, 0.2462], ["N", 0.8333, 0.5, 0.2462], ["N", 0.0, 0.8333, 0.2462], ["N", 1.0, 0.3333, 0.2462], ["H", 0.3333, 1.0, 0.2689], ["H", 0.1667, 0.1667, 0.2689], ["H", 0.3333, 0.5, 0.2689], ["H", 0.5, 0.8333, 0.2689], ["H", 0.6667, 0.6667, 0.2689], ["H", 0.6667, 0.1667, 0.2689], ["H", 0.8333, 0.5, 0.2689], ["H", 0.0, 0.8333, 0.2689], ["H", 1.0, 0.3333, 0.2689], ["O", 0.7178, 0.7658, 0.8542], ["O", 0.3984, 0.7771, 0.7546], ["O", 0.9209, 0.0563, 0.8462], ["O", 0.0125, 0.8635, 0.8522], ["O", 0.5429, 0.0283, 0.9576], ["Zr", 0.2424, 0.9064, 0.7511], ["O", 0.6568, 0.9303, 0.7774], ["O", 0.337, 0.8256, 0.8663], ["O", 0.2167, 0.7317, 0.7154], ["O", 0.6966, 0.9183, 0.8954], ["O", 0.9966, 0.0196, 0.6685], ["O", 0.1791, 0.3056, 0.6651], ["Zr", 0.4415, 0.2082, 0.8038], ["Zr", 0.6328, 0.0752, 0.7506], ["O", 0.3948, 0.6445, 0.8953], ["Dy", 0.0363, 0.2733, 0.8733], ["Zr", 0.5442, 0.7901, 0.8665], ["O", 0.3219, 0.3386, 0.7153], ["O", 0.269, 0.2335, 0.7939], ["O", 0.8435, 0.1884, 0.7261], ["Zr", 0.1944, 0.5957, 0.7541], ["O", 0.8571, 0.1836, 0.9605], ["O", 0.4372, 0.9827, 0.7251], ["Zr", 0.9303, 0.8765, 0.7554], ["O", 0.2631, 0.4337, 0.7667], ["Zr", 0.6916, 0.5158, 0.9305], ["Zr", 0.6657, 0.6607, 0.6923], ["O", 0.9278, 0.0256, 0.7865], ["O", 0.2578, 0.6075, 0.8001], ["Zr", 0.8239, 0.328, 0.6963], ["O", 0.0385, 0.6037, 0.8473], ["O", 0.5577, 0.3881, 0.7769], ["O", 0.1803, 0.3242, 0.9593], ["O", 0.0977, 0.738, 0.898], ["O", 0.3161, 0.6279, 0.96], ["Zr", 0.02, 0.8098, 0.936], ["O", 0.6661, 0.1692, 0.9041], ["O", 0.8133, 0.6886, 0.7761], ["O", 0.4453, 0.4001, 0.8334], ["O", 0.4738, 0.9804, 0.6692], ["O", 0.6406, 0.2444, 0.725], ["Zr", 0.905, 0.651, 0.8692], ["Zr", 0.2764, 0.428, 0.8153], ["Dy", 0.0334, 0.2605, 0.7568], ["O", 0.7946, 0.8313, 0.7201], ["O", 0.1369, 0.7284, 0.7716], ["Dy", 0.641, 0.5942, 0.8198], ["O", 0.5519, 0.3603, 0.8998], ["O", 0.4459, 0.0618, 0.7788], ["O", 0.1225, 0.9641, 0.7792], ["O", 0.8858, 0.5086, 0.7224], ["O", 0.8476, 0.6548, 0.9599], ["O", 0.9745, 0.4956, 0.6688], ["Zr", 0.4707, 0.7644, 0.7954], ["O", 0.1321, 0.461, 0.908], ["Zr", 0.8338, 0.0165, 0.6974], ["Zr", 0.7076, 0.3154, 0.8724], ["Zr", 0.2917, 0.4808, 0.6893], ["O", 0.018, 0.0872, 0.7253], ["Zr", 0.2199, 0.922, 0.8707], ["O", 0.2759, 0.0671, 0.8357], ["O", 0.4984, 0.5207, 0.6666], ["O", 0.6859, 0.8766, 0.9583], ["O", 0.4592, 0.6405, 0.8337], ["O", 0.0096, 0.4402, 0.7696], ["O", 0.7723, 0.194, 0.7855], ["O", 0.7367, 0.5086, 0.85], ["O", 0.8277, 0.4859, 0.9016], ["Zr", 0.4702, 0.1356, 0.6944], ["Zr", 0.3162, 0.5014, 0.9309], ["O", 0.3387, 0.1616, 0.665], ["Zr", 0.7726, 0.4998, 0.7597], ["Zr", 0.1007, 0.0768, 0.8165], ["Zr", 0.1807, 0.1459, 0.694], ["O", 0.1391, 0.4469, 0.7178], ["O", 0.5128, 0.5145, 0.9523], ["Zr", 0.9837, 0.4445, 0.8144], ["O", 0.3535, 0.0896, 0.893], ["O", 0.3103, 0.1534, 0.9574], ["Zr", 0.3776, 0.2649, 0.8697], ["O", 0.192, 0.2379, 0.8498], ["O", 0.2732, 0.3043, 0.905], ["O", 0.6377, 0.9507, 0.7163], ["O", 0.9542, 0.1093, 0.9092], ["O", 0.0419, 0.8275, 0.7268], ["O", 0.8349, 0.7297, 0.9052], ["O", 0.8602, 0.2949, 0.849], ["Zr", 0.7821, 0.0577, 0.8114], ["O", 0.0885, 0.9735, 0.9046], ["O", 0.0532, 0.2866, 0.8079], ["Zr", 0.0274, 0.6876, 0.6938], ["Zr", 0.1392, 0.1506, 0.9348], ["O", 0.6551, 0.2946, 0.669], ["Zr", 0.7189, 0.0401, 0.9346], ["Zr", 0.8816, 0.9226, 0.8822], ["O", 0.6411, 0.5309, 0.7269], ["Zr", 0.437, 0.8148, 0.7037], ["O", 0.2868, 0.0815, 0.7195], ["O", 0.6813, 0.8383, 0.6685], ["O", 0.1698, 0.4715, 0.8489], ["O", 0.8296, 0.6618, 0.67], ["O", 0.5883, 0.9236, 0.831], ["O", 0.1397, 0.8244, 0.6646], ["Dy", 0.4924, 0.1656, 0.9322], ["O", 0.8224, 0.4627, 0.7993], ["O", 0.1647, 0.8142, 0.9606], ["O", 0.5412, 0.2306, 0.844], ["O", 0.3365, 0.6674, 0.6678], ["Zr", 0.1956, 0.6206, 0.879], ["O", 0.835, 0.1723, 0.6685], ["O", 0.4602, 0.6291, 0.7164], ["Zr", 0.4533, 0.4683, 0.749], ["O", 0.0131, 0.9725, 0.9604], ["O", 0.5257, 0.6241, 0.7808], ["O", 0.6572, 0.3575, 0.958]]}, "structure_after_r2scan": {"lattice_angstrom": [[9.567, 5.524, 0.0], [-9.567, 5.524, 0.0], [0.0, 0.0, 44.8]], "sites_fractional": [["Ga", 0.0, 0.5032, 0.627], ["Ga", 0.166, 0.8374, 0.6244], ["Ga", 0.9985, 0.0023, 0.6274], ["Ga", 0.1652, 0.3307, 0.6245], ["Ga", 0.334, 0.6727, 0.6264], ["Ga", 0.3345, 0.169, 0.624], ["Ga", 0.4993, 0.5034, 0.6261], ["Ga", 0.6682, 0.8381, 0.627], ["Ga", 0.4977, 0.0005, 0.6276], ["Ga", 0.6661, 0.3332, 0.6271], ["Ga", 0.8349, 0.6694, 0.6278], ["Ga", 0.8331, 0.1696, 0.6268], ["N", 0.1661, 0.6682, 0.6119], ["N", 0.335, 0.0022, 0.6112], ["N", 0.1657, 0.1653, 0.6111], ["N", 0.3313, 0.5028, 0.6121], ["N", 0.5013, 0.8369, 0.6126], ["N", 0.5027, 0.338, 0.6121], ["N", 0.6687, 0.6708, 0.6126], ["N", 0.8337, 0.0041, 0.6123], ["N", 0.6649, 0.1663, 0.6125], ["N", 0.8319, 0.5012, 0.6128], ["N", 0.9966, 0.8362, 0.6119], ["N", 0.9999, 0.3361, 0.6124], ["Ga", 0.1665, 0.6663, 0.5684], ["Ga", 0.3341, 0.0001, 0.568], ["Ga", 0.1659, 0.1657, 0.5679], ["Ga", 0.3333, 0.5007, 0.5685], ["Ga", 0.5005, 0.8342, 0.5688], ["Ga", 0.5012, 0.3345, 0.5684], ["Ga", 0.6676, 0.6676, 0.5689], ["Ga", 0.8336, 0.0006, 0.5688], ["Ga", 0.6662, 0.1663, 0.5689], ["Ga", 0.833, 0.5004, 0.569], ["Ga", 0.9987, 0.8337, 0.5686], ["Ga", 0.9996, 0.3338, 0.5686], ["N", 0.0, 0.5, 0.554], ["N", 0.1667, 0.8333, 0.554], ["N", 0.0, 0.0, 0.554], ["N", 0.1667, 0.3333, 0.554], ["N", 0.3333, 0.6667, 0.554], ["N", 0.3333, 0.1667, 0.554], ["N", 0.5, 0.5, 0.554], ["N", 0.6667, 0.8333, 0.554], ["N", 0.5, 0.0, 0.554], ["N", 0.6667, 0.3333, 0.554], ["N", 0.8333, 0.6667, 0.554], ["N", 0.8333, 0.1667, 0.554], ["Ga", 0.0, 0.5, 0.5103], ["Ga", 0.1667, 0.8333, 0.5103], ["Ga", 0.0, 0.0, 0.5103], ["Ga", 0.1667, 0.3333, 0.5103], ["Ga", 0.3333, 0.6667, 0.5103], ["Ga", 0.3333, 0.1667, 0.5103], ["Ga", 0.5, 0.5, 0.5103], ["Ga", 0.6667, 0.8333, 0.5103], ["Ga", 0.5, 0.0, 0.5103], ["Ga", 0.6667, 0.3333, 0.5103], ["Ga", 0.8333, 0.6667, 0.5103], ["Ga", 0.8333, 0.1667, 0.5103], ["N", 0.1667, 0.6667, 0.4961], ["N", 0.3333, 1.0, 0.4961], ["N", 0.1667, 0.1667, 0.4961], ["N", 0.3333, 0.5, 0.4961], ["N", 0.5, 0.8333, 0.4961], ["N", 0.5, 0.3333, 0.4961], ["N", 0.6667, 0.6667, 0.4961], ["N", 0.8333, 1.0, 0.4961], ["N", 0.6667, 0.1667, 0.4961], ["N", 0.8333, 0.5, 0.4961], ["N", 0.0, 0.8333, 0.4961], ["N", 1.0, 0.3333, 0.4961], ["Ga", 0.1667, 0.6667, 0.4524], ["Ga", 0.3333, 1.0, 0.4524], ["Ga", 0.1667, 0.1667, 0.4524], ["Ga", 0.3333, 0.5, 0.4524], ["Ga", 0.5, 0.8333, 0.4524], ["Ga", 0.5, 0.3333, 0.4524], ["Ga", 0.6667, 0.6667, 0.4524], ["Ga", 0.8333, 1.0, 0.4524], ["Ga", 0.6667, 0.1667, 0.4524], ["Ga", 0.8333, 0.5, 0.4524], ["Ga", 0.0, 0.8333, 0.4524], ["Ga", 1.0, 0.3333, 0.4524], ["N", 0.0, 0.5, 0.4381], ["N", 0.1667, 0.8333, 0.4381], ["N", 0.0, 0.0, 0.4381], ["N", 0.1667, 0.3333, 0.4381], ["N", 0.3333, 0.6667, 0.4381], ["N", 0.3333, 0.1667, 0.4381], ["N", 0.5, 0.5, 0.4381], ["N", 0.6667, 0.8333, 0.4381], ["N", 0.5, 0.0, 0.4381], ["N", 0.6667, 0.3333, 0.4381], ["N", 0.8333, 0.6667, 0.4381], ["N", 0.8333, 0.1667, 0.4381], ["Ga", 0.0, 0.5, 0.3944], ["Ga", 0.1667, 0.8333, 0.3944], ["Ga", 0.0, 0.0, 0.3944], ["Ga", 0.1667, 0.3333, 0.3944], ["Ga", 0.3333, 0.6667, 0.3944], ["Ga", 0.3333, 0.1667, 0.3944], ["Ga", 0.5, 0.5, 0.3944], ["Ga", 0.6667, 0.8333, 0.3944], ["Ga", 0.5, 0.0, 0.3944], ["Ga", 0.6667, 0.3333, 0.3944], ["Ga", 0.8333, 0.6667, 0.3944], ["Ga", 0.8333, 0.1667, 0.3944], ["N", 0.1667, 0.6667, 0.3801], ["N", 0.3333, 1.0, 0.3801], ["N", 0.1667, 0.1667, 0.3801], ["N", 0.3333, 0.5, 0.3801], ["N", 0.5, 0.8333, 0.3801], ["N", 0.5, 0.3333, 0.3801], ["N", 0.6667, 0.6667, 0.3801], ["N", 0.8333, 1.0, 0.3801], ["N", 0.6667, 0.1667, 0.3801], ["N", 0.8333, 0.5, 0.3801], ["N", 0.0, 0.8333, 0.3801], ["N", 1.0, 0.3333, 0.3801], ["H", 0.3333, 1.0, 0.3573], ["H", 0.1667, 0.1667, 0.3573], ["H", 0.3333, 0.5, 0.3573], ["H", 0.5, 0.8333, 0.3573], ["H", 0.6667, 0.6667, 0.3573], ["H", 0.6667, 0.1667, 0.3573], ["H", 0.8333, 0.5, 0.3573], ["H", 0.0, 0.8333, 0.3573], ["H", 1.0, 0.3333, 0.3573], ["Ga", 0.001, 0.4994, 0.0072], ["Ga", 0.1702, 0.8328, 0.0006], ["Ga", 0.9969, 0.9925, 0.0013], ["Ga", 0.1688, 0.333, 0.0], ["Ga", 0.3339, 0.6634, 0.9987], ["Ga", 0.3284, 0.1638, 0.9991], ["Ga", 0.5002, 0.5004, 0.9953], ["Ga", 0.6681, 0.8353, 0.9979], ["Ga", 0.5043, 0.9985, 0.9984], ["Ga", 0.6637, 0.3305, 0.9994], ["Ga", 0.8346, 0.6646, 0.0015], ["Ga", 0.8348, 0.1658, 0.0], ["N", 0.1691, 0.6652, 0.0149], ["N", 0.3374, 0.0008, 0.0135], ["N", 0.1634, 0.1635, 0.0144], ["N", 0.3367, 0.4981, 0.0136], ["N", 0.4987, 0.8306, 0.0134], ["N", 0.4971, 0.3334, 0.0128], ["N", 0.6659, 0.6655, 0.0125], ["N", 0.8343, 0.999, 0.0148], ["N", 0.668, 0.1676, 0.0142], ["N", 0.8313, 0.4952, 0.0149], ["N", 0.0013, 0.8288, 0.0155], ["N", 0.0028, 0.3333, 0.0146], ["Ga", 0.1691, 0.6683, 0.0587], ["Ga", 0.335, 0.001, 0.0573], ["Ga", 0.1665, 0.1661, 0.0578], ["Ga", 0.3349, 0.5, 0.0571], ["Ga", 0.5002, 0.8334, 0.0571], ["Ga", 0.4989, 0.334, 0.0568], ["Ga", 0.6651, 0.6664, 0.0568], ["Ga", 0.833, 0.9993, 0.0578], ["Ga", 0.6664, 0.1666, 0.0575], ["Ga", 0.8313, 0.499, 0.0589], ["Ga", 0.0003, 0.8331, 0.0584], ["Ga", 0.0004, 0.3314, 0.0586], ["N", 0.0, 0.5, 0.0723], ["N", 0.1667, 0.8333, 0.0723], ["N", 0.0, 0.0, 0.0723], ["N", 0.1667, 0.3333, 0.0723], ["N", 0.3333, 0.6667, 0.0723], ["N", 0.3333, 0.1667, 0.0723], ["N", 0.5, 0.5, 0.0723], ["N", 0.6667, 0.8333, 0.0723], ["N", 0.5, 0.0, 0.0723], ["N", 0.6667, 0.3333, 0.0723], ["N", 0.8333, 0.6667, 0.0723], ["N", 0.8333, 0.1667, 0.0723], ["Ga", 0.0, 0.5, 0.1159], ["Ga", 0.1667, 0.8333, 0.1159], ["Ga", 0.0, 0.0, 0.1159], ["Ga", 0.1667, 0.3333, 0.1159], ["Ga", 0.3333, 0.6667, 0.1159], ["Ga", 0.3333, 0.1667, 0.1159], ["Ga", 0.5, 0.5, 0.1159], ["Ga", 0.6667, 0.8333, 0.1159], ["Ga", 0.5, 0.0, 0.1159], ["Ga", 0.6667, 0.3333, 0.1159], ["Ga", 0.8333, 0.6667, 0.1159], ["Ga", 0.8333, 0.1667, 0.1159], ["N", 0.1667, 0.6667, 0.1302], ["N", 0.3333, 1.0, 0.1302], ["N", 0.1667, 0.1667, 0.1302], ["N", 0.3333, 0.5, 0.1302], ["N", 0.5, 0.8333, 0.1302], ["N", 0.5, 0.3333, 0.1302], ["N", 0.6667, 0.6667, 0.1302], ["N", 0.8333, 1.0, 0.1302], ["N", 0.6667, 0.1667, 0.1302], ["N", 0.8333, 0.5, 0.1302], ["N", 0.0, 0.8333, 0.1302], ["N", 1.0, 0.3333, 0.1302], ["Ga", 0.1667, 0.6667, 0.1739], ["Ga", 0.3333, 1.0, 0.1739], ["Ga", 0.1667, 0.1667, 0.1739], ["Ga", 0.3333, 0.5, 0.1739], ["Ga", 0.5, 0.8333, 0.1739], ["Ga", 0.5, 0.3333, 0.1739], ["Ga", 0.6667, 0.6667, 0.1739], ["Ga", 0.8333, 1.0, 0.1739], ["Ga", 0.6667, 0.1667, 0.1739], ["Ga", 0.8333, 0.5, 0.1739], ["Ga", 0.0, 0.8333, 0.1739], ["Ga", 1.0, 0.3333, 0.1739], ["N", 0.0, 0.5, 0.1882], ["N", 0.1667, 0.8333, 0.1882], ["N", 0.0, 0.0, 0.1882], ["N", 0.1667, 0.3333, 0.1882], ["N", 0.3333, 0.6667, 0.1882], ["N", 0.3333, 0.1667, 0.1882], ["N", 0.5, 0.5, 0.1882], ["N", 0.6667, 0.8333, 0.1882], ["N", 0.5, 0.0, 0.1882], ["N", 0.6667, 0.3333, 0.1882], ["N", 0.8333, 0.6667, 0.1882], ["N", 0.8333, 0.1667, 0.1882], ["Ga", 0.0, 0.5, 0.2319], ["Ga", 0.1667, 0.8333, 0.2319], ["Ga", 0.0, 0.0, 0.2319], ["Ga", 0.1667, 0.3333, 0.2319], ["Ga", 0.3333, 0.6667, 0.2319], ["Ga", 0.3333, 0.1667, 0.2319], ["Ga", 0.5, 0.5, 0.2319], ["Ga", 0.6667, 0.8333, 0.2319], ["Ga", 0.5, 0.0, 0.2319], ["Ga", 0.6667, 0.3333, 0.2319], ["Ga", 0.8333, 0.6667, 0.2319], ["Ga", 0.8333, 0.1667, 0.2319], ["N", 0.1667, 0.6667, 0.2462], ["N", 0.3333, 1.0, 0.2462], ["N", 0.1667, 0.1667, 0.2462], ["N", 0.3333, 0.5, 0.2462], ["N", 0.5, 0.8333, 0.2462], ["N", 0.5, 0.3333, 0.2462], ["N", 0.6667, 0.6667, 0.2462], ["N", 0.8333, 1.0, 0.2462], ["N", 0.6667, 0.1667, 0.2462], ["N", 0.8333, 0.5, 0.2462], ["N", 0.0, 0.8333, 0.2462], ["N", 1.0, 0.3333, 0.2462], ["H", 0.3333, 1.0, 0.2689], ["H", 0.1667, 0.1667, 0.2689], ["H", 0.3333, 0.5, 0.2689], ["H", 0.5, 0.8333, 0.2689], ["H", 0.6667, 0.6667, 0.2689], ["H", 0.6667, 0.1667, 0.2689], ["H", 0.8333, 0.5, 0.2689], ["H", 0.0, 0.8333, 0.2689], ["H", 1.0, 0.3333, 0.2689], ["O", 0.7247, 0.7343, 0.856], ["O", 0.4156, 0.7834, 0.7526], ["O", 0.922, 0.056, 0.8484], ["O", 0.001, 0.8517, 0.8538], ["O", 0.535, 0.0212, 0.9577], ["Zr", 0.2504, 0.935, 0.75], ["O", 0.6584, 0.9631, 0.7778], ["O", 0.3083, 0.8185, 0.8626], ["O", 0.2282, 0.7588, 0.7171], ["O", 0.6956, 0.9043, 0.8955], ["O", 0.9996, 0.0297, 0.6685], ["O", 0.18, 0.3197, 0.6658], ["Zr", 0.4318, 0.2148, 0.8046], ["Zr", 0.6385, 0.1005, 0.7522], ["O", 0.3902, 0.6348, 0.8917], ["Dy", 0.03, 0.2721, 0.8736], ["Zr", 0.5592, 0.7642, 0.8655], ["O", 0.3038, 0.3486, 0.7178], ["O", 0.2673, 0.248, 0.7934], ["O", 0.8571, 0.2151, 0.7267], ["Zr", 0.2052, 0.6281, 0.7587], ["O", 0.848, 0.1765, 0.96], ["O", 0.4481, 0.0047, 0.7256], ["Zr", 0.9257, 0.875, 0.7555], ["O", 0.2787, 0.4604, 0.77], ["Zr", 0.6833, 0.5093, 0.9315], ["Zr", 0.669, 0.6729, 0.6913], ["O", 0.8941, 0.977, 0.7916], ["O", 0.2891, 0.6488, 0.8015], ["Zr", 0.8339, 0.3422, 0.6953], ["O", 0.0062, 0.5823, 0.8469], ["O", 0.5452, 0.3947, 0.7757], ["O", 0.1729, 0.3238, 0.9588], ["O", 0.0833, 0.7292, 0.8972], ["O", 0.3136, 0.6275, 0.959], ["Zr", 0.0141, 0.802, 0.9361], ["O", 0.6531, 0.1558, 0.9048], ["O", 0.8181, 0.682, 0.7705], ["O", 0.4479, 0.394, 0.8329], ["O", 0.4786, 0.9953, 0.6694], ["O", 0.6524, 0.2744, 0.7262], ["Zr", 0.8825, 0.6415, 0.8703], ["Zr", 0.2819, 0.4374, 0.8169], ["Dy", 0.0659, 0.2938, 0.7528], ["O", 0.7937, 0.8408, 0.7198], ["O", 0.1542, 0.7638, 0.7734], ["Dy", 0.6509, 0.5758, 0.8153], ["O", 0.5415, 0.3522, 0.9004], ["O", 0.4471, 0.0792, 0.7779], ["O", 0.1247, 0.989, 0.7767], ["O", 0.9, 0.5218, 0.7218], ["O", 0.8462, 0.6456, 0.9608], ["O", 0.9848, 0.5052, 0.6684], ["Zr", 0.493, 0.7743, 0.7945], ["O", 0.1266, 0.4644, 0.9052], ["Zr", 0.8361, 0.0298, 0.6983], ["Zr", 0.6925, 0.302, 0.8732], ["Zr", 0.2938, 0.4973, 0.6896], ["O", 0.0188, 0.1009, 0.7251], ["Zr", 0.2042, 0.9198, 0.8699], ["O", 0.2607, 0.0754, 0.8362], ["O", 0.4974, 0.5278, 0.6665], ["O", 0.6803, 0.8703, 0.9584], ["O", 0.469, 0.6259, 0.8306], ["O", 0.0257, 0.456, 0.7742], ["O", 0.7711, 0.2187, 0.7891], ["O", 0.7274, 0.4858, 0.8496], ["O", 0.8126, 0.4754, 0.9022], ["Zr", 0.4775, 0.1523, 0.6939], ["Zr", 0.3048, 0.5009, 0.9287], ["O", 0.3416, 0.1737, 0.6651], ["Zr", 0.7557, 0.4867, 0.7538], ["Zr", 0.0923, 0.0904, 0.8138], ["Zr", 0.1814, 0.1579, 0.6939], ["O", 0.155, 0.4816, 0.7203], ["O", 0.508, 0.5106, 0.9524], ["Zr", 0.9315, 0.4196, 0.8132], ["O", 0.342, 0.086, 0.8932], ["O", 0.3044, 0.1519, 0.9579], ["Zr", 0.369, 0.2611, 0.87], ["O", 0.1932, 0.2579, 0.849], ["O", 0.2619, 0.3009, 0.905], ["O", 0.6467, 0.9752, 0.717], ["O", 0.9502, 0.1079, 0.9098], ["O", 0.05, 0.8469, 0.725], ["O", 0.8268, 0.7233, 0.9079], ["O", 0.8395, 0.2681, 0.849], ["Zr", 0.7936, 0.0724, 0.8124], ["O", 0.0806, 0.969, 0.9054], ["O", 0.0262, 0.2423, 0.8032], ["Zr", 0.0404, 0.7042, 0.6947], ["Zr", 0.1325, 0.1482, 0.9353], ["O", 0.6607, 0.3056, 0.6688], ["Zr", 0.7112, 0.0313, 0.934], ["Zr", 0.8853, 0.9219, 0.883], ["O", 0.6358, 0.5301, 0.7241], ["Zr", 0.4452, 0.8302, 0.7052], ["O", 0.2985, 0.1061, 0.7191], ["O", 0.6817, 0.8496, 0.6685], ["O", 0.1447, 0.463, 0.8435], ["O", 0.8333, 0.6712, 0.6699], ["O", 0.6077, 0.9091, 0.8325], ["O", 0.1473, 0.8336, 0.6642], ["Dy", 0.4814, 0.1569, 0.9324], ["O", 0.7968, 0.4691, 0.7967], ["O", 0.1633, 0.8139, 0.9604], ["O", 0.528, 0.2175, 0.8446], ["O", 0.3397, 0.6818, 0.6682], ["Zr", 0.1782, 0.6186, 0.8738], ["O", 0.8387, 0.182, 0.6683], ["O", 0.4709, 0.6422, 0.7149], ["Zr", 0.4574, 0.4888, 0.7486], ["O", 0.0074, 0.9678, 0.9605], ["O", 0.5602, 0.6508, 0.7773], ["O", 0.648, 0.3484, 0.9584]]}, "definitions": "The barrier for holes is the channel's valence edge less the insulator's, and that for electrons is the insulator's conduction edge less the channel's. By our own rule, the glass's valence edge passes over one filled level for every 20 anions, which in oxides usually puts it 0.2 to 0.7 eV under the highest, and with nitrogen can put it further. Its conduction edge passes over up to as many empty levels that are spread over fewer than ten atoms.", "run_times": ["r²SCAN and HSE06 on the channel's crystal in our DFT code (4 atoms): 11 s on 16 vCPUs (Intel Xeon).", "melt, quench and vibrations of the glass with PET-MAD, 6 runs (103 atoms): 957 to 1,817 s each on 4 vCPUs (AMD EPYC, Intel Xeon).", "r²SCAN relaxation of the glass in our DFT code, 6 runs (103 atoms): 109 to 394 s each on 16 vCPUs (AMD EPYC, Intel Xeon).", "levels of the glass in our DFT code, once with HSE06 and twice with dielectric-dependent PBE0, 6 runs (103 atoms): 258 to 409 s each on 16 vCPUs (AMD EPYC, Intel Xeon).", "melt and quench of the insulator on the channel with PET-MAD, 10 runs (283 atoms): 874 to 2,782 s each on 16 vCPUs (AMD EPYC, Intel Xeon).", "r²SCAN relaxation of the stack in our DFT code, 10 runs (373 atoms): 318 to 993 s each on 16 vCPUs (AMD EPYC, Intel Xeon)."]}